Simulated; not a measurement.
{"formula": "HfTiCu2Si4", "space_group": "P4mm", "property": "orbital make-up of the electronic states", "method": {"name": "r²SCAN, with Löwdin's projections of the states", "program": "our DFT code", "known_error": "In our tests on 61 crystals, our DFT code and VASP agreed within 0.05 eV on a centre and 1 point on a share nine times in ten, but another choice of orbitals often changes a share by 10 to 60% of itself, and typically moves a centre by 0.1 eV, or by 0.3 for an early metal's d and 0.7 for a metal's p."}, "notes": ["Our DFT code projects the states on free atoms' orbitals, made orthogonal by Löwdin's method, and our own script averages over energy, so counts and shares are approximate.", "A shell's centre is the mean energy of the middle 80% of its filled states, over all its element's atoms, and its marks are the means around their 10% and 90% points. Its count includes its share of the bonds, so a formally empty shell has one too.", "Energies are from the Fermi level, and states are counted down to −12 eV, or −17 for Hf 5d, Ti 3d and Si 3p. A shell may have gaps between its marks, so its centre is a mean and needn't be a level. Weight in a distant band can pull a mark far out, and the centre too.", "Densities of states are of both spins, and are converged to about 5%, except beside narrow peaks and in dips. Those at the Fermi level are averaged over about 0.1 eV, so beside a steep edge they take in its tail.", "The rest of the states lies in shells that aren't named, such as most elements' outer s, or in no orbital, as between the atoms. Most metals' empty p shells aren't projected on, so their neighbours' counts and shares take in part of that weight.", "These states are calculated without spin–orbit coupling, which would split Hf 5d."], "structure": {"cell": {"a": 3.617, "c": 8.756}, "sites": [["Hf", "1a", 0, 0, 0], ["Ti", "1b", 0.5, 0.5, 0.4655], ["Cu", "2c", 0.5, 0, 0.7212], ["Si", "1a", 0, 0, 0.5408], ["Si", "1b", 0.5, 0.5, 0.8981], ["Si", "2c", 0.5, 0, 0.2421]], "relaxed_in": "r²SCAN", "starting_structure": "a calculated one from the Open Quantum Materials Database"}, "values": {"filled_shells": {"Hf 5d": {"electrons_per_atom": 3.4, "centre_eV": -2.61, "lower_mark_eV": -7.4, "upper_mark_eV": -0.4}, "Ti 3d": {"electrons_per_atom": 3.2, "centre_eV": -1.9, "lower_mark_eV": -5.9, "upper_mark_eV": -0.3}, "Cu 3d": {"electrons_per_atom": 9.7, "centre_eV": -3.71, "lower_mark_eV": -5.1, "upper_mark_eV": -2.2}, "Si 3p": {"electrons_per_atom": 2.9, "centre_eV": -3.57, "lower_mark_eV": -7.9, "upper_mark_eV": -0.9}}, "states_at_the_fermi_level_per_eV_per_atom": 0.41, "mean_states_per_eV_per_atom_in_ranges_from_the_fermi_level": {"−1.5 to 0 eV": 0.54, "−0.3 to 0 eV": 0.51, "0 to 0.3 eV": 0.27, "0 to 1.5 eV": 0.24}, "shares_at_the_fermi_level_percent": {"Si 3p": 30, "Ti 3d": 30, "Hf 5d": 23, "Cu 3d": 8, "the rest": 9}, "states_at_the_fermi_level_per_eV_per_atom_of_its_element": {"Hf 5d": 0.75, "Ti 3d": 0.97, "Cu 3d": 0.14, "Si 3p": 0.24}}, "ground_state": {"method": "r²SCAN", "program": "our DFT code", "energy_above_hull_meV_per_atom": 14, "magnetic_order": "none"}, "notes_on_the_results": {"notes": ["Within 1.5 eV of the Fermi level the density of states, per eV and atom and averaged over about 0.1 eV, is highest (0.63) at the lower end of that range. Within 1.5 eV of the Fermi level it is lowest (0.16) at +0.60 eV."]}, "run_times": {"this_property": ["Our DFT code, r²SCAN single point with density of states (8 atoms, 400 k-points, 2,592-point k-mesh for the density of states): 18 s on 16 vCPUs (AMD EPYC)."]}}